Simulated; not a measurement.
{"formula": "Ba4AgI2Br", "space_group": "P2/m", "property": "plasma frequency and Fermi velocity", "method": {"name": "r²SCAN+rVV10", "program": "The DFT code and BoltzTraP2 26.3.1", "known_error": "In our tests on 28 metals, its plasma frequencies missed the measured ones by 13% in the median and were mostly too high, most of all in the magnets Fe and FeSn, at 1.7 and 2.6 times the measured."}, "notes": ["BoltzTraP2 interpolated the bands from 707 irreducible k-points. The sums over the Fermi surface are at 300 K, without spin–orbit coupling. The plasma frequency is Drude's, unscreened. All electrons are taken to have one mean free path λ, which isn't calculated. Correlations that make electrons heavier are left out.", "These are the figures of the magnetic order that is given, and can change much with that order.", "The remaining notes are on the crystal's structure and ground state.", "Without a U, r²SCAN+rVV10 can turn an insulating oxide or halide with moments into a metal.", "r²SCAN+rVV10 can give a metal moments that are too large, or that the real one lacks, and can choose the wrong order."], "values": {"plasma_frequency_eV": 1.85, "rms_fermi_velocity_1e5_m_per_s": 3.28, "resistivity_times_mean_free_path_1e-16_ohm_m2": 49.3, "lowest_plasma_frequency_eV": 1.56, "highest_plasma_frequency_eV": 2.17, "resistivity_times_mean_free_path_along_best_axis_1e-16_ohm_m2": 36.5, "resistivity_times_mean_free_path_along_worst_axis_1e-16_ohm_m2": 66.6}, "structure": {"cell": {"a": 8.341, "b": 4.68, "c": 8.741, "beta": 107.87}, "sites": [["Ag", "1a", 0, 0, 0], ["Ba", "2m", 0.2528, 0, 0.7706], ["Ba", "2n", 0.2333, 0.5, 0.223], ["I", "1f", 0, 0.5, 0.5], ["I", "1g", 0.5, 0, 0.5], ["Br", "1e", 0.5, 0.5, 0]], "relaxed_in": "r²SCAN+rVV10", "starting_structure": "a calculated one from the Alexandria database"}, "ground_state": {"method": "r²SCAN+rVV10", "program": "dft", "energy_above_hull_meV_per_atom": 35, "magnetic_order": "antiferromagnetic"}, "notes_on_the_results": {"notes": ["The plasma frequency is 2.17 eV along b, 1.78 at 17° from the normal to the ab plane and 1.56 at 17° from a, with a root mean square of 1.85. On their own k-mesh, these sums have 0.50 states per eV and atom at the Fermi level.", "The resistivity times λ is 36.5 × 10⁻¹⁶ Ω m² along b, 54.0 at 8° from the normal to the ab plane and 66.6 at 8° from a, with a harmonic mean of 49.3."]}, "run_times": {"this_property": ["r²SCAN+rVV10 single point with band energies, 7 runs (16 atoms, 144 k-points, spin-polarised): from 26 s (bands at 40 k-points) to 4.5 min (bands at 707 k-points) on 16 vCPUs, summing to 16 min.", "BoltzTraP2, band interpolation and Boltzmann transport, 4 runs (16 atoms, 18 bands): from 2 s (40 irreducible k-points) to 4 s (252 irreducible k-points) on 4 vCPUs, summing to 12 s.", "Together these used 4.3 vCPU-hours."]}}